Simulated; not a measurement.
{"what": "The passage of one W atom through monolayer 1H-MoSe₂ with O in place of one Se of the upper face.", "series": ["Metals through monolayer 1H-MoSe₂ with O in place of one Se of the upper face (the metal changes)", "W through openings in monolayer 1H-MoSe₂ (the opening changes)", "W through sheets with O in place of one chalcogen of the upper face (the sheet changes)"], "method": "Plane-wave PAW DFT in our DFT code, with a smooth cutoff about 540 eV, Gaussian smearing of 0.01 eV, a dipole correction and a search for lower electronic states at each minimum and top. Structures, and every value that names no other method, are from r²SCAN+rVV10 on Γ alone, at its own lattice constant. The values of HSE06+rVV10, rev-vdW-DF2, RPBE are single points at those structures, and not their own minima or saddles. HSE06's rVV10 has our DFT code's own fitted damping. RPBE has no dispersion. Each value under energies includes the change that r²SCAN+rVV10 gave on a Γ-centred 3×3 k-mesh. The periodic cell is neutral, with one guest, and the sheet free-standing, with no substrate, metal film or field. Energies are static, with no zero-point or thermal terms, and with collinear spin and no spin–orbit coupling.", "search": "The learned potential PET-MAD-S 1.6 proposed the structures: it dropped the atom on up to ten spots of each face (or of one, where they're alike) and put it at 16 random places in the sheet, all within 2.5 Å of the defect's middle, and relaxed 12 ways through, of which 2 had their minima relaxed in DFT. The minima and tops given here were then relaxed in r²SCAN+rVV10, with every atom free and the cell fixed, the tops by a climbing elastic band. The atom was also dropped into the widest channel, and straight over the potential's best landing, in r²SCAN+rVV10 itself. The path is the lowest over all those hops, which may be joined through copies by symmetry. Hops that looked far lower than the highest weren't climbed. No path was tried on which the atom stays behind in place of one of the sheet's, so a lower route may exist. The landings and the path were chosen on the coarser k-mesh. In choosing the deepest minimum, one more within 0.15 eV of the lowest was also compared on the finer one.", "lab_check": "The barriers are unchecked, as we found no measured one for a metal's passage through a known opening. Against related measurements, mostly on supported sheets or bulk crystals, r²SCAN+rVV10 missed two of our marks. Taking a top under the free atom's energy plus 0.3 eV as passable, it gave 4 of 5 reported outcomes (3 of them inferred with DFT's help), but not the only one that was blocked, Au at bilayer silica. For K on graphene it gave a binding 46% (0.46 eV) stronger, and a height just over 7% lower, than those on graphite, against marks of 25% and 7%. It met our marks on 6 bond lengths in graphene's holes (1.2% off on average; 4 are EXAFS fits of N-doped carbon powders) and on adatoms' sites and magnetism (5 of 6 right, but not Co's site).", "known_errors": "The search can miss a lower path or minimum. A second one, with other random starts and twice the effort, moved 5 of 58 random cases' barriers by over 0.1 eV: one down by 0.4 eV (53%), and four up by 8 to 14%. Another learned potential led DFT to a barrier over 0.1 eV lower in 2 of 27 (by 4 to 5%), and to such a deeper minimum in 1 of 28 (by 7% of its binding). Cells about twice as large moved 10 barriers by 0.05 eV on average (1.5% of their mean, but 45% of the smallest), and their binding energies by up to 7%, though the cases that depend most on the k-mesh weren't among them. In 4 cases VASP, on the same structures, differed by up to 0.02 eV in the barrier (at most 8%) and up to 0.13 eV in the binding energy (29% of that one).", "definitions": "A minimum counts if the guest has pulled none of the sheet's atoms from its place and lies within 3.3 Å of the defect's axis, or else only where no other was found. A landing is the lowest such one that an atom dropped from that side relaxed into, which can lie within the sheet, or at which the proposed paths stopped at over 2.2 Å from the middle on that side, if the way from there has the same top. A barrier is the path's top over that landing, so it leaves out the energy to get away again afterwards. The binding energy is the free atom's and the empty sheet's, less that of the deepest minimum that counts, which needn't lie on the path. A height is over the sheet's middle plane, as that lies about the atom. The solid metal is bcc W.", "doubts": ["Some of these results are doubtful; see the notes after them."], "empty_sheet": {"cell": "Mo27Se53O1", "unstrained_lattice_constant_A": 3.304, "faces_are_alike": false, "widest_straight_channel_radius_to_the_nuclei_A": 1.83, "cell_moment_muB": {"r²SCAN+rVV10": 0.0, "HSE06+rVV10": 0.0, "rev-vdW-DF2": 0.0, "RPBE": 0.0}, "highest_filled_and_lowest_empty_level_from_the_upper_vacuum_eV": {"r²SCAN+rVV10": [-5.63, -4.09], "HSE06+rVV10": [-5.86, -3.95]}, "about": "This is the lowest form that was found from starts near the plain cut. One whose atoms have hopped to other sites could be lower.", "largest_move_as_the_opening_relaxed_A": 0.25}, "free_atom_moment_muB": {"r²SCAN+rVV10": 6.0, "HSE06+rVV10": 6.0, "rev-vdW-DF2": 6.0, "RPBE": 6.0}, "outcome": "A trap lies on the path, out of which the atom has to climb about 2.8 eV in r²SCAN+rVV10, more than the barrier from above. On the way from below the atom meets a trap, out of which it has to climb about 2.1 eV in r²SCAN+rVV10, more than the barrier from that side. A negative barrier means that those single points put the top's structure under the landing's, so that they show no barrier at that structure.", "energies": {"barrier_from_above_eV": {"r²SCAN+rVV10": 0.99, "HSE06+rVV10": 1.04, "rev-vdW-DF2": 0.91, "RPBE": 0.7}, "barrier_from_below_eV": {"r²SCAN+rVV10": 0.2, "HSE06+rVV10": 0.15, "rev-vdW-DF2": -0.02, "RPBE": 0.08}, "binding_energy_eV": {"r²SCAN+rVV10": 4.21, "HSE06+rVV10": 4.35, "rev-vdW-DF2": 4.65, "RPBE": 3.44}, "top_over_the_free_atom_eV": {"r²SCAN+rVV10": -1.42, "HSE06+rVV10": -1.42, "rev-vdW-DF2": -1.78, "RPBE": -0.93}, "top_over_the_deepest_minimum_eV": {"r²SCAN+rVV10": 2.79, "HSE06+rVV10": 2.92, "rev-vdW-DF2": 2.87, "RPBE": 2.51}, "deepest_minimum_over_the_solid_metal_eV": {"r²SCAN+rVV10": 4.15}, "top_over_the_solid_metal_eV": {"r²SCAN+rVV10": 6.94}, "deepest_minimum_over_an_adatom_on_the_perfect_sheet_eV": {"r²SCAN+rVV10": -2.62, "HSE06+rVV10": -2.78, "rev-vdW-DF2": -2.91, "RPBE": -2.47}, "top_over_an_adatom_on_the_perfect_sheet_eV": {"r²SCAN+rVV10": 0.17, "HSE06+rVV10": 0.14, "rev-vdW-DF2": -0.04, "RPBE": 0.04}}, "landing_from_above": {"nearest_neighbours_A": {"O": [2.07], "Se": [2.37, 2.53, 2.79], "Mo": [2.55, 3.22, 3.24]}, "guest_hirshfeld_moment_muB": 2.21, "guest_bader_charge_e": 0.94, "sheet_bonds_opened": ["Mo–Se from 2.54 to 3.67 Å"], "largest_move_of_a_sheet_atom_A": 0.89, "cell_moment_muB": {"r²SCAN+rVV10": 4.0, "HSE06+rVV10": 4.0, "rev-vdW-DF2": 4.0, "RPBE": 4.0}, "highest_filled_and_lowest_empty_level_from_the_upper_vacuum_eV": {"r²SCAN+rVV10": [-4.67, -4.13], "HSE06+rVV10": [-4.95, -4.02]}}, "landing_from_below": {"nearest_neighbours_A": {"Se": [2.48, 2.51, 2.51], "Mo": [3.15]}, "guest_hirshfeld_moment_muB": 3.88, "guest_bader_charge_e": 0.56, "largest_move_of_a_sheet_atom_A": 0.21, "cell_moment_muB": {"r²SCAN+rVV10": 6.0, "HSE06+rVV10": 6.0, "rev-vdW-DF2": 6.0, "RPBE": 6.0}, "highest_filled_and_lowest_empty_level_from_the_upper_vacuum_eV": {"r²SCAN+rVV10": [-4.75, -4.11], "HSE06+rVV10": [-4.89, -3.99]}}, "top_of_the_path": {"nearest_neighbours_A": {"Se": [2.37, 2.46, 2.46], "Mo": [2.95]}, "guest_hirshfeld_moment_muB": 2.85, "guest_bader_charge_e": 0.7, "largest_move_of_a_sheet_atom_A": 0.44, "cell_moment_muB": {"r²SCAN+rVV10": 4.0, "HSE06+rVV10": 4.0, "rev-vdW-DF2": 4.0, "RPBE": 4.0}, "highest_filled_and_lowest_empty_level_from_the_upper_vacuum_eV": {"r²SCAN+rVV10": [-4.77, -4.45], "HSE06+rVV10": [-4.95, -4.3]}, "energy_of_bending_the_sheet_alone_eV": 0.8}, "lower_minimum_with_an_atom_of_the_sheet_out_of_its_place": {"under_the_deepest_that_counts_eV": 1.0, "from_the_axis_A": 0.68, "nearest_neighbours_A": {"O": [1.71], "Mo": [2.61, 2.61, 2.99], "Se": [2.64, 2.64]}, "sheet_bonds_opened": ["Mo–O from 2.06 to 3.97 Å", "Mo–O from 2.06 to 3.96 Å", "Mo–O from 2.06 to 3.48 Å"]}, "structures": {"about": "Cartesian positions in Å, from r²SCAN+rVV10, of the guest and of 24 of the sheet's atoms about its way.", "cell": [[14.866, 8.583, 0.0], [-14.866, 8.583, 0.0], [0.0, 0.0, 17.0]], "empty": ["Mo 3.28 -1.89 -0.03", "Mo 1.55 0.89 -0.09", "Se 3.20 0.01 1.62", "Se 3.30 0.01 -1.68", "Mo -1.55 0.89 -0.10", "O 0.00 0.00 0.93", "Se 0.00 0.00 -1.90", "Se -1.61 2.77 1.62", "Se -1.66 2.85 -1.68", "Mo 0.00 3.79 -0.03", "Se 1.61 2.77 1.62", "Se 1.66 2.85 -1.68", "Mo -1.63 -4.75 0.00", "Se 0.00 -5.70 1.67", "Se 0.00 -5.73 -1.65", "Mo -3.28 -1.90 -0.03", "Se -1.59 -2.78 1.62", "Se -1.64 -2.86 -1.68", "Mo 1.63 -4.75 0.00", "Mo 0.00 -1.78 -0.10", "Se 1.59 -2.78 1.62", "Se 1.64 -2.86 -1.68", "Se -3.20 0.01 1.62", "Se -3.30 0.01 -1.68"], "landing_from_above": ["W 0.81 -1.24 2.10", "Mo 3.31 -1.99 0.18", "Mo 1.50 0.98 -0.12", "Se 3.01 -0.01 1.82", "Se 3.28 -0.09 -1.56", "Mo -1.64 1.00 -0.20", "O -0.13 0.16 0.91", "Se -0.03 0.14 -1.99", "Se -1.64 2.82 1.54", "Se -1.70 2.94 -1.79", "Mo -0.02 3.82 -0.10", "Se 1.57 2.83 1.59", "Se 1.68 2.88 -1.74", "Mo -1.60 -4.74 0.05", "Se -0.02 -5.75 1.74", "Se 0.05 -5.70 -1.58", "Mo -3.28 -1.89 -0.07", "Se -1.53 -2.69 1.62", "Se -1.67 -2.92 -1.74", "Mo 1.67 -4.82 0.14", "Mo -0.13 -1.62 -0.24", "Se 2.04 -3.26 2.22", "Se 1.64 -2.87 -1.50", "Se -3.22 0.05 1.54", "Se -3.35 0.01 -1.77"], "landing_from_below": ["W 0.00 -1.99 -3.33", "Mo 3.30 -1.88 -0.05", "Mo 1.56 0.90 -0.12", "Se 3.20 0.01 1.61", "Se 3.32 0.03 -1.70", "Mo -1.56 0.90 -0.12", "O 0.00 -0.01 0.85", "Se 0.00 0.14 -2.05", "Se -1.61 2.75 1.62", "Se -1.68 2.88 -1.68", "Mo 0.00 3.79 -0.02", "Se 1.61 2.75 1.62", "Se 1.68 2.88 -1.68", "Mo -1.63 -4.78 -0.01", "Se 0.00 -5.70 1.67", "Se 0.00 -5.76 -1.66", "Mo -3.30 -1.88 -0.05", "Se -1.57 -2.76 1.54", "Se -1.74 -2.92 -1.78", "Mo 1.63 -4.78 -0.01", "Mo 0.00 -1.78 -0.19", "Se 1.57 -2.76 1.54", "Se 1.74 -2.92 -1.78", "Se -3.20 0.01 1.61", "Se -3.32 0.03 -1.70"], "top_of_the_path": ["W 0.00 -1.87 -3.15", "Mo 3.30 -1.87 -0.05", "Mo 1.56 0.90 -0.14", "Se 3.19 0.01 1.60", "Se 3.33 0.03 -1.72", "Mo -1.56 0.90 -0.14", "O 0.00 -0.03 0.80", "Se 0.00 0.31 -2.21", "Se -1.61 2.75 1.61", "Se -1.69 2.90 -1.69", "Mo 0.00 3.79 -0.02", "Se 1.61 2.75 1.61", "Se 1.69 2.90 -1.69", "Mo -1.63 -4.79 0.00", "Se 0.00 -5.71 1.68", "Se 0.00 -5.77 -1.65", "Mo -3.30 -1.87 -0.05", "Se -1.57 -2.76 1.54", "Se -1.74 -2.95 -1.78", "Mo 1.63 -4.79 0.00", "Mo 0.00 -1.81 -0.20", "Se 1.57 -2.76 1.54", "Se 1.74 -2.95 -1.78", "Se -3.19 0.01 1.60", "Se -3.33 0.03 -1.72"]}, "notes_on_the_results": {"doubts": ["The top is a crossing of two electronic states, and not a smooth saddle. Other functionals would put that crossing elsewhere, so their single points there are probably too low."]}, "run_times": ["relaxation with r²SCAN+rVV10 in our DFT code (3 atoms): 7 s on 8 vCPUs (AMD EPYC).", "starting structures, relaxed by the learned potential PET-MAD-S 1.6 (81 atoms): 52 s on 4 vCPUs (AMD EPYC).", "r²SCAN+rVV10 relaxations in our DFT code, with searches for lower electronic states, 24 runs (81 to 82 atoms): 172 to 2,696 s each on 16 vCPUs (AMD EPYC, Intel Xeon).", "a search for resting places and paths, by the learned potential PET-MAD-S 1.6 (82 atoms): 3,104 s on 8 vCPUs (AMD EPYC).", "r²SCAN+rVV10 climbing elastic band in our DFT code, with a search for lower electronic states at its top, 11 runs (82 atoms): 1,345 to 9,180 s each on 16 vCPUs (AMD EPYC, Intel Xeon).", "single points in our DFT code, with searches for lower electronic states, by r²SCAN+rVV10, rev-vdW-DF2, RPBE, 6 runs (1 to 82 atoms): 75 to 2,445 s each on 16 vCPUs (AMD EPYC, Intel Xeon 6975P-C).", "single points in our DFT code, with searches for lower electronic states, by r²SCAN+rVV10, rev-vdW-DF2, RPBE (82 atoms): 956 s on 32 vCPUs (AMD EPYC).", "HSE06+rVV10 single point in our DFT code, started from r²SCAN+rVV10's, with searches for lower electronic states, 6 runs (1 to 82 atoms): 14 to 93 s each on one H200.", "single points in our DFT code, with searches for lower electronic states, by r²SCAN+rVV10 (81 atoms): 272 s on 16 vCPUs (AMD EPYC).", "r²SCAN+rVV10 relaxation of the solid metal in our DFT code (1 atoms): 14 s on 8 vCPUs (AMD EPYC)."]}